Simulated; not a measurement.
{"formula": "Th(HPO3)2", "space_group": "P-3m1", "property": "band gap", "method": {"name": "HSE06, without phonons or spin–orbit coupling, but for the values that name the coupling", "program": "dft"}, "notes": ["The change that spin–orbit coupling makes to the gap is from HSE06 made self-consistent with it."], "structure": {"cell": {"a": 5.841, "c": 5.215}, "sites": [["Th", "1a", 0, 0, 0], ["H", "2d", "1/3", "2/3", 0.4023], ["P", "2d", "1/3", "2/3", 0.6706], ["O", "6i", 0.1893, 0.8107, 0.7572]], "relaxed_in": "r²SCAN+rVV10", "starting_structure": "a calculated one, made by putting other elements into a structure from the Materials Project or the Crystallography Open Database and relaxing it with the learned potential PET-OMat"}, "values": {"band_gap_eV": 6.99, "gap_type": "direct", "valence_top_at": "Γ", "conduction_bottom_at": "Γ", "least_direct_gap_eV": 6.99, "band_gap_with_spin_orbit_eV": 6.99, "least_direct_gap_with_spin_orbit_eV": 6.99}, "ground_state": {"method": "r²SCAN+rVV10", "program": "dft", "energy_above_hull_meV_per_atom": 14, "band_gap_eV": 5.72, "band_gap_with_spin_orbit_eV": 5.75, "magnetic_order": "none"}, "notes_on_the_results": {"on_the_method": {"known_error": "In our tests on 19 crystals other than halides to which it gave over 6 eV, HSE06 missed the measured gap, mostly an edge of absorption, by 0.65 eV on average, and was usually too narrow."}}, "run_times": {"this_property": ["HSE06 single point with band energies (11 atoms, 48 k-points, bands at 1 k-point): 10 s on 16 vCPUs (AMD EPYC).", "HSE06 single point (11 atoms, 36 k-points): 6 s on 16 vCPUs (AMD EPYC).", "HSE06+SOC single point (11 atoms, 36 k-points): 26 s on 16 vCPUs (AMD EPYC).", "Together these used 11 vCPU-minutes."]}}